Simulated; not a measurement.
{"formula": "Tl2TiW3O12", "space_group": "R-3m", "property": "spin–orbit splittings at the band edges", "method": {"name": "r²SCAN with spin–orbit coupling", "program": "dft", "known_error": "In our tests on 11 semiconductors with no atom heavier than tellurium, r²SCAN's split-off energies were typically 5% under the measured ones (in Carrier and Wei, arXiv:cond-mat/0403409), while its gaps are usually too narrow, and its spin splittings have had only one test against measurement (Sakano et al., arXiv:1205.3005)."}, "notes": ["The bands, and so the gap, were made self-consistent with spin–orbit coupling, with no atom moved.", "The crystal has an inversion, which with time reversal keeps every level twofold, so no band's spins are split.", "Coordinates of k are in the reciprocal axes of the conventional cell.", "The remaining notes are on the crystal's structure and ground state.", "The gap in r²SCAN is typically 20 to 30% too narrow, by our tests.", "With spin–orbit coupling a gap in r²SCAN is usually too narrow, so it needn't be nearer the real one than the gap without."], "caution": "The crystal's structure or ground state is in some doubt; see the notes after the results.", "structure": {"cell": {"a": 7.262, "c": 17.625}, "sites": [["Tl", "6c", 0, 0, 0.3502], ["Ti", "3a", 0, 0, 0], ["W", "9d", 0.5, 0, 0.5], ["O", "18h", 0.1227, 0.8773, 0.1884], ["O", "18h", 0.1255, 0.8745, 0.9356]], "relaxed_in": "r²SCAN", "starting_structure": "a calculated one from the Alexandria database"}, "values": {"r²SCAN_gap_without_the_coupling_eV": 2.96, "r²SCAN_gap_with_the_coupling_eV": 2.8, "valence_top_at": "near k = (0.22, 0.39, 1)", "conduction_bottom_at": "Γ", "valence_spin_splitting_meV": 0, "valence_spin_splitting_coefficient_α_eV_Å": 0, "conduction_spin_splitting_meV": 0, "conduction_spin_splitting_coefficient_α_eV_Å": 0}, "ground_state": {"method": "r²SCAN", "program": "dft", "energy_above_hull_meV_per_atom": 26, "magnetic_order": "none"}, "notes_on_the_results": {"notes": ["Without the coupling, neither edge is a threefold level that lies clear of the other bands, so no split-off energy is given.", "The remaining notes are on the crystal's structure and ground state.", "The crystal lies 26 meV per atom above another structure of this formula, one built by analogy with a form of Tl₂TiTe₃O₁₂, in space group C2."]}, "run_times": {"this_property": ["r²SCAN+SOC single point with band energies (18 atoms, 50 k-points, with a search for the band edges over many further k-points): 22 s on 16 vCPUs (Intel Xeon)."]}}